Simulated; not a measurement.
{"formula": "KBi(SO4)2", "space_group": "R32", "property": "spin–orbit splittings at the band edges", "method": {"name": "r²SCAN with spin–orbit coupling", "program": "dft", "known_error": "In our tests on 11 semiconductors with no atom heavier than tellurium, r²SCAN's split-off energies were typically 5% under the measured ones (in Carrier and Wei, arXiv:cond-mat/0403409), while its gaps are usually too narrow, and its spin splittings have had only one test against measurement (Sakano et al., arXiv:1205.3005)."}, "notes": ["The bands, and so the gap, were made self-consistent with spin–orbit coupling, with no atom moved.", "Coordinates of k are in the reciprocal axes of the conventional cell.", "The remaining notes are on the crystal's structure and ground state.", "With spin–orbit coupling a gap in r²SCAN is usually too narrow, so it needn't be nearer the real one than the gap without."], "caution": "The crystal's structure or ground state is in some doubt; see the notes after the results.", "structure": {"cell": {"a": 5.006, "c": 24.064}, "sites": [["K", "3a", 0, 0, 0], ["Bi", "3b", 0, 0, 0.5], ["S", "6c", 0, 0, 0.25], ["O", "6c", 0, 0, 0.3101], ["O", "18f", -0.0094, 0.7158, 0.228]], "relaxed_in": "r²SCAN", "starting_structure": "a calculated one, made by putting other elements into a structure from the Materials Project or the Crystallography Open Database and relaxing it with the learned potential PET-OMat"}, "values": {"r²SCAN_gap_without_the_coupling_eV": 4.92, "r²SCAN_gap_with_the_coupling_eV": 3.64, "valence_top_at": "near k = (0.37, 0, 0.5)", "conduction_bottom_at": "near k = (0, 0, 0.33)", "valence_spin_splitting_meV": 5, "conduction_spin_splitting_meV": 14, "conduction_spin_splitting_coefficient_α_eV_Å": 0.09}, "ground_state": {"method": "r²SCAN", "program": "dft", "energy_above_hull_meV_per_atom": 33, "magnetic_order": "none"}, "notes_on_the_results": {"notes": ["Without the coupling, neither edge is a threefold level that lies clear of the other bands, so no split-off energy is given.", "Spins at the valence edge: the band's two branches lie 4.5 meV apart. The edge lies 0.181 Å⁻¹ from the zone-boundary point k = (0.5, 0, 0.5), where time reversal makes them meet, and 5.7 meV higher than the band there. That is more than the splitting, so the edge has been moved by something else, and no linear coefficient describes it.", "Spins at the conduction edge: the band's two branches lie 14 meV apart. The edge lies 0.087 Å⁻¹ from Γ, where time reversal makes them meet, and 3.2 meV lower than the band there. Near Γ they part by 2αk, with a linear coefficient α of 0.09 eV Å along [0 0 1] and 0.05 across it. The spins keep mostly to one axis, along [0 0 1]. Their component along it makes up 92% of their squared length, with each direction of k weighted by its splitting squared. But the spin–orbit field that splits the branches keeps less to one axis than the spins do, since they follow it more fully along some axes than along others. The field's share, which is the largest α² over the sum of α² along α's three principal axes, is 56%, and counts as the overall share. Rashba's pattern makes up 0% of the spins' squared length, with the same weights.", "The remaining notes are on the crystal's structure and ground state.", "The crystal lies 33 meV per atom above another structure of this formula, one built by analogy with a form of TlBiS₂O₈, in space group C2/c.", "Without spin–orbit coupling, a wide gap in r²SCAN of an oxide of Bi is typically within about 10% of the measured edge of absorption."]}, "run_times": {"this_property": ["r²SCAN+SOC single point with band energies (12 atoms, 64 k-points, with a search for the band edges over many further k-points): 41 s on 16 vCPUs (AMD EPYC)."]}}